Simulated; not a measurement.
{"formula": "MnF2", "space_group": "P4_2/mnm", "property": "the optical frequencies, with the atoms that move in each", "method": {"name": "lattice dynamics at Γ, starting from the crystal as relaxed in r²SCAN0", "program": "our DFT code", "run_in": "r²SCAN0", "as_run": ["Our DFT code calculated the vibrations at Γ from displacements in r²SCAN0, for the relaxed crystal, in its magnetic order."], "in_general": "The harmonic frequencies at the zone centre of the primitive cell are calculated in the ground state's own method and magnetic order, for a metal or an insulator. They leave out the longitudinal shift, anharmonicity and the rest of the zone, so they can't show that a crystal is stable. Against 15 or more crystals' measurements, r²SCAN's and HSE06's highest frequency was typically 2 or 3% off, more if soft. Our DFT code gives the force constants, or VASP the forces on displaced atoms, from which our own scripts take them. The scripts impose the crystal's symmetry and the acoustic sum rule, and find the modes."}, "values": {"lowest_optical_vibration_at_Γ_in_cm⁻¹": 55, "highest_vibration_at_Γ_without_the_longitudinal_shift_in_cm⁻¹": 492}, "structure": {"cell": {"a": 4.854, "c": 3.291}, "sites": [["Mn", "2a", 0, 0, 0], ["F", "4f", 0.3045, 0.3045, 0]], "relaxed_in": "r²SCAN0", "starting_structure": "a measured one from the Crystallography Open Database"}, "notes_on_the_results": {"notes": ["Our DFT code calculated the vibrations at Γ from displacements in r²SCAN0, for the relaxed crystal, in its magnetic order.", "Optical vibrations at Γ in cm⁻¹, each with the element that has the largest share of its kinetic energy: 55 (100% F), 122 (76% Mn), 158 (×2, 74% F), 229 (100% F), 247 (×2, 100% F), 263 (×2, 97% Mn), 296 (59% F), 336 (76% F), 346 (100% F), 374 (×2, 82% F), 492 (100% F). In a polar crystal these are the transverse frequencies.", "Each element's frequency in cm⁻¹, if one of its atoms moved in every primitive cell, all in step, with the other atoms held, as a root mean square over sites and directions: Mn 213 and F 281. That leaves out the forces between an atom and its own copies, the nearest 3.3 Å away, so an atom that moved alone could be far faster. The root mean square of all the frequencies at Γ, with the three acoustic ones as zero, is 261 cm⁻¹."]}, "run_times": {"this_calculation": ["Our DFT code, r²SCAN0 finite-difference Γ-point phonons with their ground state (6 atoms, 175 k-points, spin-polarised): 8.1 min on 32 vCPUs (AMD EPYC)."]}}